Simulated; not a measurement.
{"formula": "MnCoP", "space_group": "Pnma", "property": "vacancy", "of": {"defect": "Co vacancy", "charge": 0}, "method": {"name": "r²SCAN supercell, relaxed in a fixed cell", "program": "dft", "known_error": "In 25 pure metals the vacancy's energy was 0.3 eV from the measured one on average and up to 1.1 eV off; no alloy or metallic compound was checked, and of magnetic compounds only two oxides, whose O vacancies were 0.3 and 0.9 eV too high."}, "notes": ["It is in a ferromagnetic supercell of 72 atoms that repeats every 9.5 Å.", "In the compound the chemical potential of Co is at most its element's, and wherever it is lower, the vacancy costs less by as much.", "The remaining notes are on the crystal's structure and ground state.", "r²SCAN can give a metal moments that are too large, or that the real one lacks, and can choose the wrong order.", "r²SCAN's large moments on Mn made several metals' volumes over 5% too large in our tests."], "structure": {"cell": {"a": 5.926, "b": 3.45, "c": 6.631}, "sites": [["Mn", "4c", 0.0263, 0.25, 0.1683], ["Co", "4c", 0.1413, 0.25, 0.5659], ["P", "4c", 0.269, 0.25, 0.8748]], "relaxed_in": "r²SCAN", "starting_structure": "a measured one from the Crystallography Open Database"}, "values": {"formation_energy_with_its_atom_put_in_its_element_eV": 1.29, "the_same_with_no_atom_moved_eV": 1.4, "element_as": "ferromagnetic fcc Co (space group Fm-3m, lower in r²SCAN than its usual form)", "change_of_net_moment_muB": -0.3}, "ground_state": {"method": "r²SCAN", "program": "dft", "energy_above_hull_meV_per_atom": 0, "magnetic_order": "ferromagnetic"}, "notes_on_the_results": {"notes": ["Relaxing moves the nearest atoms: 4 P by 0.02 Å inwards on average; 2 Co by 0.02 Å inwards.", "A learned potential (PET-OMat) gave DFT its first guess, and found no other low minimum by pushing the atoms around this vacancy."]}, "run_times": {"this_property": ["The learned potential PET-OMat, relaxations of a supercell with a vacancy (71 atoms, 1 defect position): 26 s on 16 vCPUs (AMD EPYC).", "r²SCAN relaxation in a fixed cell, 2 runs (24 k-points, spin-polarised, 4 steps): 3.7 min (71 atoms) and 6.4 min (72 atoms) on 16 vCPUs (Intel Xeon).", "r²SCAN single point, 3 runs (spin-polarised): from 89 s (12 atoms, 1,152 k-points) to 9.4 min (71 atoms, 192 k-points) on 16 vCPUs, summing to 17 min.", "r²SCAN single point (12 atoms, 144 k-points, spin-polarised): 25 s on 4 vCPUs (Intel Xeon).", "Together these used 7.3 vCPU-hours.", "Its runs, timed or not, include those on the perfect crystal, but not any shared ones behind its element's energy."]}}